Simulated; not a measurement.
{"formula": "Mg3Rh2In7", "space_group": "C2/c", "property": "electric field gradients and quadrupole couplings", "method": {"name": "r²SCAN", "program": "dft", "known_error": "In our tests on 74 crystals, 83 quadrupole couplings of various elements lay typically 10% from the measured ones, and within 25% four times in five, though small ones can be far off."}, "notes": ["The gradients are for atoms at rest. Vzz is the tensor's principal value of largest size. A coupling is the size of eQVzz/h, for the isotope's tabulated quadrupole moment Q (Stone, IAEA, INDC(NDS)-0833, 2021). A site's number counts its element's sites in the structure's order.", "Spin–orbit coupling is left out, which can move the gradients at and beside In. In our tests it moved some heavy elements' by next to nothing, and Bi's in Bi₂Se₃ by over half."], "caution": "Some of these results are doubtful; see the notes after them.", "values": {"sites": {"Mg1": {"Vzz_1e21_V_per_m2": -3.4, "asymmetry": 0.08, "isotope": "25Mg", "quadrupole_coupling_size_MHz": 16.4, "highest_NQR_line_MHz": 4.9}, "Mg2": {"Vzz_1e21_V_per_m2": -2.75, "asymmetry": 0.49, "isotope": "25Mg", "quadrupole_coupling_size_MHz": 13.3, "highest_NQR_line_MHz": 3.81}, "Rh": {"Vzz_1e21_V_per_m2": 0.78, "asymmetry": 1.0}, "In1": {"Vzz_1e21_V_per_m2": -24.1, "asymmetry": 0.35, "Vzz_axis": "towards a neighbouring Rh", "isotope": "115In", "quadrupole_coupling_size_MHz": 451, "highest_NQR_line_MHz": 74.4}, "In2": {"Vzz_1e21_V_per_m2": 13.8, "asymmetry": 0.49, "Vzz_axis": "at 86° to its shortest bond (to Rh)", "isotope": "115In", "quadrupole_coupling_size_MHz": 257, "highest_NQR_line_MHz": 42.0}, "In3": {"Vzz_1e21_V_per_m2": -9.99, "asymmetry": 0.98, "isotope": "115In", "quadrupole_coupling_size_MHz": 186, "highest_NQR_line_MHz": 28.5}, "In4": {"Vzz_1e21_V_per_m2": -16.0, "asymmetry": 0.57, "Vzz_axis": "towards a neighbouring Rh", "isotope": "115In", "quadrupole_coupling_size_MHz": 298, "highest_NQR_line_MHz": 48.3}}}, "structure": {"cell": {"a": 9.98, "b": 10.229, "c": 10.391, "beta": 91.63}, "sites": [["Mg", "4e", 0, 0.1817, 0.25], ["Mg", "8f", 0.2094, 0.4486, 0.3014], ["Rh", "8f", 0.2489, 0.2737, 0.8466], ["In", "4e", 0, 0.7728, 0.25], ["In", "8f", 0.0675, 0.3758, 0.0214], ["In", "8f", 0.1191, 0.0722, 0.9795], ["In", "8f", 0.2283, 0.3397, 0.5994]], "relaxed_in": "r²SCAN", "starting_structure": "a guess, made by putting other elements into another crystal's structure, and relaxing or resizing it with learned potentials"}, "ground_state": {"method": "r²SCAN", "program": "dft", "energy_above_hull_meV_per_atom": 0, "magnetic_order": "none"}, "notes_on_the_results": {"notes": ["By Löwdin's projections, In1's p orbital along the axis of Vzz holds 0.86 electrons, and the two across it 0.61 each on average; In2's p orbital along the axis of Vzz holds 0.62 electrons, and the two across it 0.85 each on average; In4's p orbital along the axis of Vzz holds 0.93 electrons, and the two across it 0.74 each on average. These counts move charge from anions to cations, so they compare only between sites with like neighbours, and to about 0.03 electron. In our tests such counts followed large changes of a gradient, but not always those of about 10%.", "At Mg1, Mg2 and Rh, a coarser mesh of k-points may change the gradient by up to a quarter, or by 0.04 × 10²¹ V/m² where it is small.", "Where the asymmetry is near 1, Vzz's sign and axis say little."]}, "run_times": {"this_property": ["r²SCAN single point with electric field gradients, 2 runs (24 atoms): 28 s (192 k-points) and 46 s (384 k-points) on 16 vCPUs (AMD EPYC).", "r²SCAN single point (24 atoms, 192 k-points): 41 s on 16 vCPUs (AMD EPYC).", "Together these used 31 vCPU-minutes."]}}